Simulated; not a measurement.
{"formula": "CsBiSe2", "space_group": "R-3m", "property": "electric field gradients and quadrupole couplings", "method": {"name": "r²SCAN+rVV10", "program": "dft", "known_error": "In our tests on 74 crystals, 83 quadrupole couplings of various elements lay typically 10% from the measured ones, and within 25% four times in five, though small ones can be far off."}, "notes": ["The gradients are for atoms at rest. Vzz is the tensor's principal value of largest size. A coupling is the size of eQVzz/h, for the isotope's tabulated quadrupole moment Q (Stone, IAEA, INDC(NDS)-0833, 2021, and for Bi arXiv:2503.19488). The gradients are calculated with harder PAW data than usual, which can change the gradients at elements other than Bi by about a tenth.", "Spin–orbit coupling is left out, which can move the gradients at and beside Bi. In our tests it moved some heavy elements' by next to nothing, and Bi's in Bi₂Se₃ by over half.", "The remaining notes are on the crystal's structure and ground state.", "Without spin–orbit coupling, the gap in r²SCAN+rVV10 of a compound of Pb, Bi or Po can be far wider than the real one, as it is in PbTe and Bi₂Te₃.", "With spin–orbit coupling a gap in r²SCAN+rVV10 is usually too narrow, so it needn't be nearer the real one than the gap without."], "caution": "The crystal's structure or ground state is in some doubt; see the notes after the results.", "values": {"sites": {"Cs": {"Vzz_1e21_V_per_m2": -13.5, "asymmetry": 0.0, "isotope": "133Cs", "quadrupole_coupling_size_MHz": 1.12, "highest_NQR_line_MHz": 0.24}, "Bi": {"Vzz_1e21_V_per_m2": 1.6, "asymmetry": 0.0, "Vzz_axis": "along c", "isotope": "209Bi", "quadrupole_coupling_size_MHz": 16.3, "highest_NQR_line_MHz": 2.72}, "Se": {"Vzz_1e21_V_per_m2": -3.42, "asymmetry": 0.0}}}, "structure": {"cell": {"a": 4.303, "c": 25.093}, "sites": [["Cs", "3a", 0, 0, 0], ["Bi", "3b", 0, 0, 0.5], ["Se", "6c", 0, 0, 0.2315]], "relaxed_in": "r²SCAN+rVV10", "starting_structure": "a calculated one from the Alexandria database"}, "ground_state": {"method": "r²SCAN+rVV10", "program": "dft", "energy_above_hull_meV_per_atom": 0, "magnetic_order": "none"}, "notes_on_the_results": {"notes": ["By Löwdin's projections, Bi's p orbital along the axis of Vzz holds 0.74 electrons, and the two across it 0.75 each on average. These counts move charge from anions to cations, so they compare only between sites with like neighbours, and to about 0.03 electron. In our tests an imbalance of under 0.2 electron followed the gradient poorly.", "The remaining notes are on the crystal's structure and ground state.", "Learned potentials relaxed some other structures of this formula and put them higher, and DFT didn't calculate them, so one may still be lower."]}, "run_times": {"this_property": ["r²SCAN+rVV10 single point with electric field gradients (4 atoms, 338 k-points, 800 eV cutoff): 34 s on 4 vCPUs (Intel Xeon).", "r²SCAN+rVV10 single point (4 atoms, 338 k-points): 15 s on 4 vCPUs (Intel Xeon).", "Together these used 3.3 vCPU-minutes."]}}